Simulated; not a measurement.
{"formula": "Y8Pd2Cu", "space_group": "C2/m", "property": "plasma frequency and Fermi velocity", "method": {"name": "r²SCAN", "program": "The DFT code and BoltzTraP2 26.3.1", "known_error": "In our tests on 28 metals, its plasma frequencies missed the measured ones by 13% in the median and were mostly too high, most of all in the magnets Fe and FeSn, at 1.7 and 2.6 times the measured."}, "notes": ["BoltzTraP2 interpolated the bands from 1504 irreducible k-points. The sums over the Fermi surface are at 300 K, without spin–orbit coupling. The plasma frequency is Drude's, unscreened. All electrons are taken to have one mean free path λ, which isn't calculated. Correlations that make electrons heavier are left out.", "These are the figures of the magnetic order that is given, and can change much with that order."], "caution": "The crystal's structure or ground state is in some doubt; see the notes after the results.", "structure": {"cell": {"a": 17.542, "b": 5.109, "c": 6.771, "beta": 105.63}, "sites": [["Y", "4i", 0.0905, 0, 0.4505], ["Y", "4i", 0.1673, 0, 0.9778], ["Y", "4i", 0.2975, 0, 0.6756], ["Y", "4i", 0.4656, 0, 0.2125], ["Pd", "4i", 0.3125, 0, 0.274], ["Cu", "2a", 0, 0, 0]], "relaxed_in": "r²SCAN", "starting_structure": "a calculated one from the Alexandria database"}, "values": {"plasma_frequency_eV": 2.24, "rms_fermi_velocity_1e5_m_per_s": 2.3, "resistivity_times_mean_free_path_1e-16_ohm_m2": 23.9, "lowest_plasma_frequency_eV": 1.94, "highest_plasma_frequency_eV": 2.55, "resistivity_times_mean_free_path_along_best_axis_1e-16_ohm_m2": 18.7, "resistivity_times_mean_free_path_along_worst_axis_1e-16_ohm_m2": 30.5, "spin_polarisation_of_current_percent": 0}, "ground_state": {"method": "r²SCAN", "program": "dft", "energy_above_hull_meV_per_atom": 60, "magnetic_order": "ferromagnetic"}, "notes_on_the_results": {"notes": ["The plasma frequency is 2.55 eV along b, 2.20 at 22° from c and 1.94 at 15° from [101], with a root mean square of 2.24.", "The resistivity times λ is 18.7 × 10⁻¹⁶ Ω m² along b, 25.4 at 13° from c and 30.5 at 13° from the normal to the bc plane, with a harmonic mean of 23.9.", "The mean plasma frequency is 1.59 eV for the majority spin and 1.58 eV for the minority spin, which add in squares. In these sums the two spins have 0.45 and 0.52 states per eV and atom, with root-mean-square velocities of 2.38 and 2.23 × 10⁵ m/s. With one relaxation time, the current's spin polarisation is 0%.", "The remaining notes are on the crystal's structure and ground state.", "DFT often gives a metal weak moments that the real one lacks, so this one's may not be real."]}, "run_times": {"this_property": ["r²SCAN single point with band energies, 9 runs (11 atoms, 320 k-points, spin-polarised): from 59 s (bands at 69 k-points) to 85 s (bands at 502 k-points) on 16 vCPUs (AMD EPYC), summing to 11 min.", "BoltzTraP2, band interpolation and Boltzmann transport, 4 runs (11 atoms): from 5 s (17 bands, 69 irreducible k-points) to 15 s (18 bands, 1,504 irreducible k-points) on 4 vCPUs (AMD EPYC), summing to 32 s.", "Together these used 3.1 vCPU-hours."]}}